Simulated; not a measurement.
{"formula": "Ga2TaSbO8", "space_group": "Cmmm", "property": "large polarons", "method": {"name": "r²SCAN, by Fröhlich's model and Feynman's solution of it, from the band masses, the Born charges and the vibrations at Γ", "program": "dft", "known_error": "In our tests on six simple semiconductors and halides, the electrons' coupling lay within 20% of the value that follows from measurements in five (listed by Devreese, arXiv:cond-mat/0004497) and was half of it in CuCl (whose measured phonon we took from memory), and holes, edges of d or f bands and compounds of Pb, Bi or Po weren't tested."}, "notes": ["Spin–orbit coupling is left out. Where an edge is made of the levels of Ta or Sb, other than s levels, it can change that carrier's mass severalfold, and the other values change with the mass.", "Masses are in electron masses, at the polar phonons' energy from each band edge, and α is the Fröhlich coupling. The model leaves out short-range forces, which can trap a carrier whatever its α.", "Here k is in the reciprocal vectors of the cell that is given.", "The remaining notes are on the crystal's structure and ground state.", "The gap in r²SCAN is typically 20 to 30% too narrow, by our tests."], "caution": "Some of these results are doubtful; see the notes after them.", "values": {"electron_frohlich_coupling": 2.4, "electron_polaron_binding_meV": 167, "electron_polaron_mass_m_e": 1.1, "hole_frohlich_coupling": 3.46, "hole_polaron_binding_meV": 249, "hole_polaron_mass_m_e": 3.5, "mean_longitudinal_polar_phonon_meV": 69}, "structure": {"cell": {"a": 6.42, "b": 6.611, "c": 6.118}, "sites": [["Ga", "4k", 0, 0, 0.2489], ["Ta", "2b", 0.5, 0, 0], ["Sb", "2c", 0.5, 0, 0.5], ["O", "4g", 0.1947, 0, 0], ["O", "4h", 0.195, 0, 0.5], ["O", "8n", 0, 0.3047, 0.2494]], "relaxed_in": "r²SCAN", "starting_structure": "a calculated one from the Alexandria database"}, "ground_state": {"method": "r²SCAN", "program": "dft", "energy_above_hull_meV_per_atom": 43, "magnetic_order": "none"}, "notes_on_the_results": {"notes": ["ε∞ is 4.42 and ε₀ is 23.5, and 1/ε∞ − 1/ε₀, as a mean over directions, is 0.184. The longitudinal polar modes that screen most lie between 39 and 97 meV.", "Electrons, at the zone-boundary point k = (0, 1, 0): the conductivity mass is 0.64, and α uses ⟨√m⟩² = 0.74. Summed over the polar modes, α is 2.40, and with a mean phonon of 67 meV the length √(ħ/2mω) is 8.7 Å. The polaron is bound by 167 meV, and its mass is 1.1. With the band's anisotropy, the coupling is taken to add to the polaron's mass as α = 2.72 would in a round band. By direction and band, the masses run from about 0.34 to 2.0 or more, so one mass stands for them only roughly. Another valley at Γ, 0.09 eV further from the gap, is left out.", "Holes, at Γ: the conductivity mass is 1.6, and α uses ⟨√m⟩² = 1.6. Summed over the polar modes, α is 3.46, and with a mean phonon of 69 meV the length √(ħ/2mω) is 5.8 Å. The polaron is bound by 249 meV, and its mass is 3.5. So heavy a carrier, with so short a length, may really be a small polaron, which this model doesn't describe."]}, "run_times": {"this_property": ["r²SCAN DFPT Γ-point phonons, permittivity and Born charges with their ground state (12 atoms, 108 k-points, further k-points of its own for the field's response): 22 s on 16 vCPUs (Intel Xeon).", "r²SCAN single point with band energies, 4 runs (12 atoms, 72 k-points): from 8 s (bands at 14 k-points) to 12 s (bands at 56 k-points) on 4 vCPUs (Intel Xeon), summing to 40 s.", "Together these used 8.5 vCPU-minutes."]}}